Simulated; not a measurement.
{"material": "amorphous SiO₂/largely crystalline HfO₂ with an oxide layer of 50% Ag and 50% Sr, at 10.9×10¹⁴ cations/cm²", "family": "thinner and thicker dipole layers between amorphous silica and largely crystalline hafnia", "design": {"dopant": "Ag", "codopant": "Sr", "share": 50, "cations": 12}, "added_cations_1e14_per_cm2": {"Ag": 5.44, "Sr": 5.44}, "method": "Learned potentials made this structure. NEP89 quenched the two films, and PET-MAD relaxed them, and then, with every mass set to 25 u, melted the middle of the stack at 5000 K, held it at 3200 K for 4.5 ps, cooled it to 1400 K in 9 ps and then to 100 K, and relaxed it. r²SCAN at 500 eV (PAW, Γ point, dipole correction) then relaxed it for up to 12 steps, towards 0.12 eV/Å. Atoms tagged 0 stayed where the potentials put them, and those tagged 2 moved as one body. The undoped stacks' and crystalline oxides' values were calculated beforehand in the DFT code, with the same PAW files. A threshold shift is the vacuum step of a blank, which is the same stack with a layer of HfO₂, less this stack's. The blank's layer has as many cations as this one. What HSE06 adds to the blank is taken from a blank with eight. No cell was tested for whether bonds still join the silica to the hafnia.", "check_against_measurements": "At this dose the method failed its check. With La, Al and Y, mean shifts from the blank were 0.37 V off, where predicting no shift gives 0.29, though the three came out in the measured order. From the stack with no layer, which wasn't the check's zero, they were 0.20 V off. The measured values were interpolated or scaled from other doses, and the other elements and quantities are unchecked at this one. No measured shift was compared for Ag. Measured with Sr alone, in other stacks: the most negative of five caps of unknown dose (Kirsch et al., Applied Physics Letters, 2008), whose shifts were 0.25 to 0.6 V in size (Sivasubramani et al., VLSI Symposium 2007).", "limits": "There is no silicon channel, gate metal or fixed charge, and the layer was put at the interface by hand. The potentials have no explicit long-range electrostatics. PET-MAD's energies favour large dipoles more than r²SCAN's do, so it probably exaggerates differences between layers. The slab's free faces can set its gap. The melt's height is fixed by an assumed volume for each oxide, which the added thickness mostly repeats.", "note": "This is one small glass. Its step scatters from glass to glass by 0.6 to 1.2 V, depending on the layer, so only the mean of many is a prediction. A state's shares are as the DFT code divides it among the atoms, and another division would give other shares.", "zero_of_the_shifts": "The blank only adds HfO₂ to HfO₂, which should shift nothing, yet its vacuum step lies 0.41 ± 0.05 V from that of the stack with no layer, for an unknown cause. So the zero of these shifts is unsure by about that much, and those from the blank were mostly more negative than the measured ones.", "threshold_shift_of_all_cells_V": {"mean": -1.502, "standard_error": 0.084, "cells": 121, "mean_from_the_stack_with_no_layer": -1.075}, "r2SCAN": {"vacuum_step_hafnia_less_silica_eV": -0.074, "slab_gap_eV": 2.747, "highest_filled_state_shares": {"Si": 0.0, "O": 0.52, "Hf": 0.03, "Sr": 0.0, "Ag": 0.44}, "lowest_empty_state_shares": {"Si": 0.05, "O": 0.47, "Hf": 0.02, "Sr": 0.15, "Ag": 0.31}, "threshold_shift_V": -1.531, "largest_force_left_eV_per_angstrom": 0.228, "dopants": {"Ag": {"effective_coordination_number": 2.97, "oxygen_bond_angstrom": 2.215, "share_of_its_oxygens_on_Si": 0.42, "share_of_its_oxygens_on_Hf": 0.63}, "Sr": {"effective_coordination_number": 4.63, "oxygen_bond_angstrom": 2.511, "share_of_its_oxygens_on_Si": 0.57, "share_of_its_oxygens_on_Hf": 0.48}}, "Si_O_Si_bridges": 41, "oxygens_on_one_Si": 14, "O_O_bonds": 0}, "structure_from_the_learned_potentials": {"cell_angstrom": [10.5, 10.5, 30.0], "elements": "Si Si Si O Si O Si O O O O Si Si Si Si O O Si O Si Si O O Si O Si O O Si O O Si O Si O Si Si O Si Si Si O O O O O O O O Si O O O O Si O O O O O O O O O O O O O O O O O O Hf Hf O O O O O O O O O Hf O O O O O O O O Hf O O O Hf O Hf O O Hf O Hf Hf Hf O O O Hf O O Hf Hf O O Hf O O Hf Hf O O O Hf Hf O O Hf Hf O Hf O O O O Hf Hf O O Hf O O O O O Sr Ag Sr O O O O Sr O Ag Ag Ag Sr Sr Ag O Sr Ag", "tags": "101111000111011101011101101001101000010001110000010101001001000001010111211112112111222122212111221211221122222222112222112121111211212112121221111111111111111111111", "positions_angstrom": [[4.202, 5.956, 16.863], [4.583, 10.281, 6.226], [5.878, 6.014, 11.218], [0.589, 0.668, 11.292], [8.676, 8.818, 14.311], [8.547, 4.096, 10.115], [7.96, 3.932, 8.611], [3.571, 0.845, 5.468], [2.392, 4.998, 7.73], [2.525, 9.524, 11.843], [5.89, 6.832, 9.791], [8.887, 6.81, 11.901], [2.43, 1.911, 5.985], [1.713, 10.187, 10.632], [4.856, 3.004, 10.64], [2.827, 0.607, 9.832], [4.439, 0.126, 7.829], [2.367, 4.772, 10.954], [9.932, 1.533, 7.484], [9.986, 4.22, 10.904], [9.613, 1.285, 11.39], [5.258, 4.74, 16.693], [4.771, 2.489, 9.006], [0.351, 0.564, 15.043], [5.749, 4.381, 10.91], [3.667, 1.329, 8.63], [2.968, 5.945, 9.932], [2.744, 3.464, 5.556], [8.448, 7.494, 6.782], [7.224, 9.323, 13.777], [0.8, 9.193, 9.65], [3.612, 7.319, 6.513], [4.867, 6.688, 12.212], [7.721, 10.218, 6.044], [0.664, 5.128, 5.864], [2.115, 6.365, 8.561], [6.062, 6.389, 8.251], [0.955, 4.205, 10.267], [2.249, 4.91, 6.105], [8.604, 1.15, 8.338], [9.87, 1.815, 5.88], [3.327, 3.444, 10.999], [9.154, 7.645, 13.245], [9.229, 7.805, 10.647], [9.361, 3.34, 5.543], [0.924, 1.578, 5.415], [7.606, 2.42, 8.153], [9.434, 7.773, 8.06], [8.337, 8.736, 5.742], [10.294, 7.931, 9.406], [4.711, 6.505, 7.391], [5.424, 1.822, 11.578], [7.852, 10.403, 7.657], [8.464, 0.899, 12.408], [9.651, 4.77, 6.286], [9.295, 4.494, 7.859], [0.686, 6.607, 9.264], [6.132, 10.405, 5.699], [3.072, 6.178, 5.456], [9.831, 5.497, 11.886], [4.128, 8.732, 5.926], [7.008, 7.414, 7.476], [8.808, 6.131, 5.952], [6.715, 4.896, 8.241], [2.352, 7.602, 7.522], [8.596, 8.122, 15.806], [8.712, 0.802, 5.301], [9.906, 9.879, 14.358], [2.51, 1.845, 7.612], [8.897, 0.925, 9.907], [7.391, 6.208, 11.851], [2.132, 5.296, 12.442], [8.592, 1.626, 24.626], [8.955, 10.36, 20.413], [5.877, 0.724, 19.245], [8.776, 7.121, 19.22], [2.025, 1.326, 20.647], [8.561, 3.377, 22.671], [0.675, 3.738, 16.894], [9.876, 1.187, 16.193], [0.907, 8.612, 24.699], [2.022, 8.275, 20.2], [0.553, 3.594, 19.658], [9.751, 5.345, 21.052], [4.716, 5.114, 23.156], [8.595, 8.618, 24.635], [8.559, 10.365, 22.679], [4.038, 10.368, 18.995], [5.836, 3.368, 22.859], [3.346, 1.619, 24.638], [8.564, 6.876, 22.67], [4.782, 1.685, 21.01], [0.591, 6.871, 22.87], [2.261, 3.288, 20.675], [3.078, 3.528, 18.958], [7.201, 9.772, 19.6], [3.347, 8.609, 24.626], [7.305, 6.867, 24.252], [2.011, 5.602, 20.412], [9.972, 5.122, 23.157], [9.453, 4.175, 14.792], [4.581, 4.964, 21.067], [7.3, 3.372, 24.252], [3.312, 6.848, 22.678], [7.689, 6.564, 20.692], [2.934, 10.038, 20.598], [9.972, 8.617, 23.169], [3.306, 10.371, 22.681], [3.307, 3.359, 22.672], [3.345, 5.105, 24.632], [9.972, 1.62, 23.164], [0.905, 1.62, 24.694], [0.902, 5.12, 24.69], [7.303, 10.369, 24.26], [0.371, 6.93, 20.195], [7.364, 4.618, 20.527], [0.584, 3.37, 22.873], [2.056, 10.366, 24.269], [6.156, 8.615, 24.683], [0.585, 10.367, 22.886], [5.779, 3.391, 20.458], [3.843, 6.809, 20.37], [6.151, 5.118, 24.681], [8.678, 3.386, 18.321], [8.592, 5.126, 24.622], [5.579, 2.755, 16.581], [1.787, 4.88, 18.12], [4.418, 8.664, 21.117], [6.056, 0.698, 17.252], [2.055, 6.862, 24.262], [9.066, 3.365, 20.267], [9.832, 8.6, 21.098], [4.715, 1.619, 23.162], [9.802, 1.617, 21.077], [6.153, 1.625, 24.685], [5.955, 6.973, 19.866], [7.356, 1.918, 20.314], [4.723, 8.613, 23.159], [9.26, 3.058, 16.491], [5.831, 10.369, 22.875], [5.571, 2.757, 18.625], [2.056, 3.366, 24.26], [5.837, 6.864, 22.861], [10.075, 10.23, 18.856], [0.976, 1.692, 14.087], [7.311, 2.779, 15.626], [0.691, 6.586, 18.271], [3.112, 0.734, 13.664], [4.97, 7.073, 14.242], [6.66, 10.212, 11.542], [2.745, 5.422, 16.3], [4.167, 2.076, 15.397], [3.69, 6.26, 18.416], [1.6, 10.223, 15.693], [7.737, 3.186, 13.284], [4.89, 7.317, 16.307], [8.966, 6.059, 15.421], [0.779, 1.553, 18.454], [2.436, 7.447, 12.323], [0.191, 8.723, 17.17], [1.492, 4.122, 14.562], [6.47, 10.356, 15.427], [9.85, 2.866, 11.785], [6.807, 8.028, 17.8], [3.13, 0.584, 17.092]]}, "structure_after_r2SCAN": {"cell_angstrom": [10.5, 10.5, 30.0], "elements": "Si Si Si O Si O Si O O O O Si Si Si Si O O Si O Si Si O O Si O Si O O Si O O Si O Si O Si Si O Si Si Si O O O O O O O O Si O O O O Si O O O O O O O O O O O O O O O O O O Hf Hf O O O O O O O O O Hf O O O O O O O O Hf O O O Hf O Hf O O Hf O Hf Hf Hf O O O Hf O O Hf Hf O O Hf O O Hf Hf O O O Hf Hf O O Hf Hf O Hf O O O O Hf Hf O O Hf O O O O O Sr Ag Sr O O O O Sr O Ag Ag Ag Sr Sr Ag O Sr Ag", "tags": "101111000111011101011101101001101000010001110000010101001001000001010111211112112111222122212111221211221122222222112222112121111211212112121221111111111111111111111", "positions_angstrom": [[3.172, 5.81, 16.629], [4.583, 10.281, 6.226], [5.798, 6.034, 11.176], [0.576, 0.654, 11.265], [8.268, 8.582, 14.296], [8.508, 4.033, 10.124], [7.96, 3.932, 8.611], [3.571, 0.845, 5.468], [2.392, 4.998, 7.73], [2.448, 9.452, 11.849], [5.81, 6.864, 9.761], [8.816, 6.723, 11.854], [2.43, 1.911, 5.985], [1.699, 10.174, 10.629], [4.802, 3.016, 10.608], [2.841, 0.566, 9.823], [4.439, 0.126, 7.829], [2.3, 4.711, 10.92], [9.932, 1.533, 7.484], [9.946, 4.148, 10.914], [9.584, 1.225, 11.418], [4.368, 4.724, 16.493], [4.771, 2.489, 9.006], [-0.33, 0.442, 15.05], [5.637, 4.417, 10.876], [3.667, 1.329, 8.63], [2.939, 5.908, 9.933], [2.744, 3.464, 5.556], [8.448, 7.494, 6.782], [6.934, 9.226, 13.648], [0.793, 9.182, 9.628], [3.612, 7.319, 6.513], [4.843, 6.748, 12.187], [7.721, 10.218, 6.044], [0.664, 5.128, 5.864], [2.115, 6.365, 8.561], [6.062, 6.389, 8.251], [0.892, 4.144, 10.22], [2.249, 4.91, 6.105], [8.604, 1.15, 8.338], [9.87, 1.815, 5.88], [3.261, 3.393, 10.927], [8.895, 7.475, 13.25], [9.237, 7.758, 10.655], [9.361, 3.34, 5.543], [0.924, 1.578, 5.415], [7.606, 2.42, 8.153], [9.434, 7.773, 8.06], [8.337, 8.736, 5.742], [10.29, 7.919, 9.412], [4.711, 6.505, 7.391], [5.494, 1.887, 11.504], [7.852, 10.403, 7.657], [8.372, 0.784, 12.336], [9.651, 4.77, 6.286], [9.295, 4.494, 7.859], [0.681, 6.596, 9.249], [6.132, 10.405, 5.699], [3.072, 6.178, 5.456], [9.808, 5.451, 11.86], [4.128, 8.732, 5.926], [7.008, 7.414, 7.476], [8.808, 6.131, 5.952], [6.715, 4.896, 8.241], [2.352, 7.602, 7.522], [7.959, 7.889, 15.742], [8.712, 0.802, 5.301], [9.587, 9.503, 14.491], [2.51, 1.845, 7.612], [8.926, 0.939, 9.887], [7.344, 6.106, 11.691], [2.036, 5.206, 12.409], [7.358, 1.358, 24.317], [7.748, 10.073, 20.083], [4.747, 0.501, 18.782], [7.589, 6.776, 19.008], [0.814, 1.038, 20.386], [7.327, 3.109, 22.362], [-0.187, 3.401, 16.666], [8.87, 1.082, 15.784], [-0.327, 8.344, 24.39], [0.813, 8.089, 19.727], [-0.664, 3.329, 19.372], [8.523, 5.047, 20.756], [3.482, 4.846, 22.846], [7.361, 8.351, 24.326], [7.325, 10.098, 22.37], [2.913, 10.173, 18.649], [4.602, 3.1, 22.55], [2.112, 1.351, 24.328], [7.33, 6.609, 22.361], [3.591, 1.408, 20.683], [-0.643, 6.603, 22.561], [0.939, 2.984, 20.476], [1.979, 3.275, 18.86], [6.02, 9.525, 19.196], [2.113, 8.342, 24.317], [6.071, 6.6, 23.943], [0.809, 5.376, 20.098], [8.738, 4.855, 22.848], [8.817, 4.025, 14.518], [3.397, 4.762, 20.781], [6.066, 3.104, 23.943], [2.078, 6.58, 22.368], [6.425, 6.237, 20.427], [1.81, 9.801, 20.234], [8.738, 8.35, 22.859], [2.072, 10.103, 22.372], [2.073, 3.091, 22.363], [2.111, 4.838, 24.323], [8.738, 1.352, 22.855], [-0.329, 1.353, 24.385], [-0.332, 4.852, 24.38], [6.069, 10.102, 23.951], [-0.879, 6.645, 19.894], [6.092, 4.311, 20.199], [-0.65, 3.102, 22.564], [0.822, 10.098, 23.96], [4.922, 8.348, 24.374], [-0.649, 10.1, 22.577], [4.444, 3.135, 20.086], [2.67, 6.574, 20.094], [4.917, 4.851, 24.372], [7.52, 3.241, 17.939], [7.358, 4.859, 24.313], [4.748, 2.737, 16.216], [0.744, 4.684, 17.893], [3.214, 8.406, 20.811], [5.11, 0.642, 16.803], [0.821, 6.594, 23.953], [7.796, 3.1, 19.912], [8.647, 8.342, 20.787], [3.481, 1.352, 22.852], [8.554, 1.35, 20.75], [4.919, 1.357, 24.376], [4.767, 6.738, 19.54], [6.126, 1.689, 19.896], [3.489, 8.346, 22.85], [8.359, 2.95, 16.18], [4.597, 10.101, 22.566], [4.358, 2.556, 18.219], [0.822, 3.098, 23.951], [4.603, 6.596, 22.552], [8.818, 9.888, 18.5], [0.414, 1.342, 13.958], [6.47, 2.757, 15.199], [-0.502, 6.248, 17.968], [2.546, 0.173, 14.165], [4.403, 6.994, 14.17], [6.484, 10.169, 11.501], [1.757, 5.216, 16.047], [3.243, 2.275, 15.098], [2.547, 6.018, 18.154], [0.855, 10.403, 16.057], [7.283, 3.098, 12.91], [3.761, 7.238, 16.121], [8.364, 5.846, 15.336], [-0.567, 1.264, 18.272], [2.267, 7.363, 12.265], [-0.357, 8.528, 17.106], [0.932, 3.734, 14.306], [6.069, 10.304, 15.217], [9.812, 2.816, 11.818], [5.926, 7.723, 17.476], [1.978, 1.558, 17.251]]}, "run_times": ["melt and quench of 2 cells with the learned potential PET-MAD, 64 runs (165 atoms): 2,866 to 7,043 s each on 4 vCPUs (AMD EPYC, Intel Xeon).", "r²SCAN relaxation, 124 runs (165 atoms): 115 to 1,288 s each on 16 vCPUs (AMD EPYC, Intel Xeon).", "HSE06 single point, 4 runs (165 atoms): 513 to 999 s each on 16 vCPUs (AMD EPYC, Intel Xeon)."]}